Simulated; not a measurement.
{"formula": "BiAs", "space_group": "R3m", "property": "optical response and colour of a metal", "method": {"name": "r²SCAN+rVV10", "program": "dft", "known_error": "In our tests on 21 metals, its reflectance near 633 nm missed the measured one by 4 percentage points in the median, but by 19 to 28 in copper, TiN and AuAl₂, and in an earlier test by 38 in VN."}, "notes": ["The spectrum is that of independent particles, without local fields or spin–orbit coupling. The free electrons' damping isn't calculated, but taken as 0.1 eV. The transitions between bands are smeared by 0.1 eV, and their lifetimes, which would smooth peaks and dips, are left out.", "A reflectance is a flat surface's at normal incidence, and the colour is that of its mirror reflection in daylight. They and ε are means over polarisations. The film is free-standing and has that mean ε, and the sunlight is AM1.5G. The sphere is far smaller than the wavelength, and a value for a range is a mean over photon energy."], "caution": "Some of these results are doubtful; see the notes after them.", "values": {"unscreened_plasma_energy_of_free_electrons_eV": null, "polarisation_of_plasmon_and_onset": "none, as they are those of the mean ε", "lowest_plasmon_eV": null, "interband_onset_eV": null, "reflectance_percent": {"450 nm": 77, "550 nm": 72, "633 nm": 68, "650 nm": 67}, "permittivity_at_633_nm": {"ε1": 3.8, "ε2": 52}, "interband_ε2": {"0.5 eV": 20, "0.75 eV": 61, "1 eV": 52, "1.25 eV": 54, "1.5 eV": 55, "2 eV": 51, "3 eV": 16, "5 eV": 3.8}, "colour_CIELAB": {"L*": 88, "a*": -2, "b*": -4, "C*": 4}, "sunlight_absorbed_by_an_opaque_piece_percent": 32, "daylight_through_a_10_nm_film_percent": 6, "width_of_hyperbolic_range_eV": 0.0, "absorption_of_a_small_sphere_in_water_um2_per_um3": {"400 to 700 nm": 5.9, "700 to 1350 nm": 1.9}, "mean_interband_ε2_from_800_to_2500_nm": 52}, "structure": {"cell": {"a": 4.183, "c": 11.031}, "sites": [["Bi", "3a", 0, 0, 0], ["As", "3a", 0, 0, 0.4645]], "relaxed_in": "r²SCAN+rVV10", "starting_structure": "a calculated one, made by putting other elements into a structure from the Materials Project or the Crystallography Open Database and relaxing it with the learned potential PET-OMat"}, "ground_state": {"method": "r²SCAN+rVV10", "program": "dft", "energy_above_hull_meV_per_atom": 0, "magnetic_order": "none"}, "notes_on_the_results": {"notes": ["In this method it is a semimetal, whose few free carriers depend on how the Fermi level is smeared. Their plasma energy comes out about 0.5 eV (0.4 across c and 0.6 along c), which is too rough to count as a value, and the plasmon gets none either.", "Up to 8 eV, the mean ε₂ of the transitions between bands has local peaks of 61 at 0.8 eV and 5.9 at 6.0 eV. It is already over 1 at 0.3 eV, the lowest energy that is looked at, so no onset is given.", "At 633 nm, by axis, ε is −8.0 + 56i across c and 27 + 43i along c. Depending on the polarisation, it reflects 71% across c and 61% along c, a contrast of 10 points.", "The absorption of a small sphere of it in water has no strong, clear peak between 0.5 and 5 eV, but rises to 141 μm² per μm³ by 5 eV. The sphere's plasmon needs ε₁ near −3.5 and a small ε₂.", "From 1.79 eV to 2.30 eV, ε₁ is negative for one polarisation and positive for another, and that is the widest of several such stretches. But to count as hyperbolic it has to be larger in size than ε₂ in both, and no such range is 0.05 eV wide. Within that stretch it comes nearest at 2.19 eV, where ε is −17 + 49i across c and 20 + 62i along c.", "The remaining notes are on the crystal's structure and ground state.", "The ground state's bands, in r²SCAN+rVV10, touch or overlap only slightly, and that functional can close a real gap."]}, "run_times": {"this_property": ["r²SCAN+rVV10 single point with independent-particle optics (2 atoms, 9×9×9 k-mesh, 31 bands, k·p interpolation between the k-points): 18 s on 4 vCPUs (AMD EPYC)."]}}